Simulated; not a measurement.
{"formula": "Ti2PdC", "space_group": "R-3m", "property": "orbital make-up of the electronic states", "method": {"name": "r²SCAN, with Löwdin's projections of the states", "program": "our DFT code", "known_error": "In our tests on 61 crystals, our DFT code and VASP agreed within 0.05 eV on a centre and 1 point on a share nine times in ten, but another choice of orbitals often changes a share by 10 to 60% of itself, and typically moves a centre by 0.1 eV, or by 0.3 for an early metal's d and 0.7 for a metal's p."}, "notes": ["Our DFT code projects the states on free atoms' orbitals, made orthogonal by Löwdin's method, and our own script averages over energy, so counts and shares are approximate.", "A shell's centre is the mean energy of the middle 80% of its filled states, over all its element's atoms, and its marks are the means around their 10% and 90% points. Its count includes its share of the bonds, so a formally empty shell has one too.", "Energies are from the Fermi level, and states are counted down to −12 eV, or −17 for Ti 3d and C 2p. A shell may have gaps between its marks, so its centre is a mean and needn't be a level. Weight in a distant band can pull a mark far out, and the centre too.", "Densities of states are of both spins, and are converged to about 5%, except beside narrow peaks and in dips. Those at the Fermi level are averaged over about 0.1 eV, so beside a steep edge they take in its tail.", "The rest of the states lies in shells that aren't named, such as most elements' outer s, or in no orbital, as between the atoms. Most metals' empty p shells aren't projected on, so their neighbours' counts and shares take in part of that weight."], "values": {"filled_shells": {"Ti 3d": {"electrons_per_atom": 2.8, "centre_eV": -2.55, "lower_mark_eV": -6.4, "upper_mark_eV": -0.3}, "Pd 4d": {"electrons_per_atom": 9.3, "centre_eV": -3.43, "lower_mark_eV": -4.6, "upper_mark_eV": -1.9}, "C 2p": {"electrons_per_atom": 3.3, "centre_eV": -3.63, "lower_mark_eV": -5.2, "upper_mark_eV": -2.4}}, "states_at_the_fermi_level_per_eV_per_atom": 0.67, "mean_states_per_eV_per_atom_in_ranges_from_the_fermi_level": {"−1.5 to 0 eV": 0.53, "−0.3 to 0 eV": 0.55, "0 to 0.3 eV": 0.64, "0 to 1.5 eV": 0.69}, "shares_at_the_fermi_level_percent": {"Ti 3d": 69, "Pd 4d": 9, "C 2p": 3, "the rest": 20}, "states_at_the_fermi_level_per_eV_per_atom_of_its_element": {"Ti 3d": 0.93, "Pd 4d": 0.23, "C 2p": 0.069}}, "structure": {"cell": {"a": 3.004, "c": 20.131}, "sites": [["Ti", "6c", 0, 0, 0.226], ["Pd", "3a", 0, 0, 0], ["C", "3b", 0, 0, 0.5]], "relaxed_in": "r²SCAN", "starting_structure": "a calculated one from the Alexandria database"}, "ground_state": {"method": "r²SCAN", "program": "our DFT code", "energy_above_hull_meV_per_atom": 40, "magnetic_order": "none"}, "notes_on_the_results": {"notes": ["Within 1.5 eV of the Fermi level the density of states, per eV and atom and averaged over about 0.1 eV, is highest (0.92) at +1.35 eV. Within 1.5 eV of the Fermi level it is lowest (0.26) at the lower end of that range."]}, "run_times": {"this_property": ["Our DFT code, r²SCAN single point with density of states (4 atoms, 14×14×14 k-mesh, 25×25×25 k-mesh for the density of states): 8 s on 16 vCPUs (AMD EPYC)."]}}